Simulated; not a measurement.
{"material": "Im-3m Mo(110) on Pmmn Cu₃Ge(100)", "family": "joints between two conductors", "design": {"substrate": "Cu3Ge", "film": "Mo", "fit": 1}, "method": "One abrupt interface between two stoichiometric slabs in vacuum, at 0 K, with the film strained to the substrate. Indices are on the axes of each space group's standard setting. Each crystal was relaxed beforehand in r²SCAN+rVV10 in VASP. The learned potential PET-MAD ranked its faces and endings, and with D3 chose the arrangement, and but for magnetic metals and some other magnets set the film's thinning and inner displacements and each slab's far face, which DFT holds as they are. r²SCAN+rVV10 in our DFT code (PAW, 480 eV, dipole correction) relaxed up to 6 Å on each side of the interface, and the same atoms of each slab alone, for up to three pairs of endings. The values are those of the pair with the highest work of separation less the cost of its two cuts, which is the potential's less what the bare slabs gain in DFT.", "check_against_measurements": {"summary": "The works were compared with published values for 30 pairs. The 6 pairs of solid elements, whose values rest on estimated surface energies, were 0.27 J/m² off (root mean square), but the 24 of a metal on a carbide, nitride or boride, mostly measured as liquid drops and then raised by 28% (the median by which the solid metals' calculated surface energies exceed their liquids' measured surface tensions), were 1.3 J/m² too high on average, and their differences hardly beat predicting none (1.15 against 1.26 J/m²). The work functions of 41 faces, nearly all of elements, were 0.31 eV off, and 0.11 eV too low on average. Works between other compounds, and the distance, are unchecked. About a fifth of the library was added after this comparison: most of its magnets, ordered alloys and semimetals, every crystal of over 24 atoms, and those with Pr, Nd or a noble gas.", "properties": {"work of separation": {"bar": "missed, with an error in a change of 1.18 J/m², against a bar of 0.45 and 1.44 for predicting no change", "least_change_taken_as_resolved": "1.45 J/m²"}, "contact potential": {"bar": "missed, with an error in a change of 0.41 eV, against a bar of 0.30 and 0.82 for predicting no change", "least_change_taken_as_resolved": "0.45 eV"}}}, "warnings": ["Nothing tests how far the two crystals would react in time, or whether this interface could be grown. Other faces, endings or oxygen contents can give very different values."], "substrate": {"formula": "Cu3Ge", "space_group": "Pmmn", "lattice_lengths_A": [4.158, 5.218, 4.519], "face": "(100)", "cells_in_the_ending": 1, "outer_planes_before_relaxing": "Cu₃Ge, Cu₃Ge at 2.1 Å", "on_the_relaxed_bare_face": "each element's outermost atom lies at a depth of 0.0 Å for Ge and 0.1 Å for Cu", "bare_work_function_eV": 4.89}, "film": {"formula": "Mo", "space_group": "Im-3m", "lattice_lengths_A": [3.149, 3.149, 3.149], "face": "(110)", "cells_in_the_ending": 1, "outer_planes_before_relaxing": "Mo, Mo at 2.2 Å", "note": "The lattice lengths are the unstrained crystal's, and the bare levels the strained film's.", "bare_work_function_eV": 4.65}, "fit": "10 cells of Mo(110) on 3 of Cu₃Ge(100), with [3-31] along [01-1], in 70.7 Å² and 132 atoms; the film is strained by +1.5% and −0.6% in the plane and −0.3% along its normal", "values": {"work_of_separation_J_per_m2": 3.73, "shortest_distance_across_A": 2.48, "contact_potential_eV": -0.24}, "standard_errors": {}, "definitions": {"work_of_separation_J_per_m2": "The energy to part the interface into two relaxed slabs, with the film still strained.", "shortest_distance_across_A": "The shortest distance between an atom of the substrate and one of the film.", "contact_potential_eV": "The film's work function less the substrate's, on the bare faces that join."}, "search": ["the learned potential PET-MAD, with D3's dispersion, relaxed 32 placings, and has a work of separation of 3.98 J/m² for this one", "Cu₃Ge ends, before relaxing and in one cell of its face, in Cu₃Ge, Cu₃Ge at 2.1 Å"], "other_endings": [], "bonding": "shortest distance across 2.48 Å (Mo–Ge, the film's atom first); contacts within 1.17 times their covalent radii and 0.7 Å of both atoms' shortest: Mo–Ge 11.3 per nm² at 2.48–3.06 Å, Mo–Cu 36.7 per nm² at 2.51–3.17 Å", "structure": {"cell_A": [[4.519, 5.218, 0.0], [-9.039, 5.218, 0.0], [0.0, 0.0, 38.4]], "symbols": "Cu Cu Cu Ge Cu Cu Cu Ge Cu Cu Cu Ge Cu Cu Cu Ge Cu Cu Cu Ge Cu Cu Cu Ge Cu Cu Cu Ge Cu Cu Cu Ge Cu Cu Cu Ge Cu Cu Cu Ge Cu Cu Cu Ge Cu Cu Cu Ge Cu Cu Cu Ge Cu Cu Cu Ge Cu Cu Cu Ge Cu Cu Cu Ge Cu Cu Cu Ge Cu Cu Cu Ge Mo Mo Mo Mo Mo Mo Mo Mo Mo Mo Mo Mo Mo Mo Mo Mo Mo Mo Mo Mo Mo Mo Mo Mo Mo Mo Mo Mo Mo Mo Mo Mo Mo Mo Mo Mo Mo Mo Mo Mo Mo Mo Mo Mo Mo Mo Mo Mo Mo Mo Mo Mo Mo Mo Mo Mo Mo Mo Mo Mo", "substrate_atoms": 72, "positions_from_the_learned_potential_A": [[-0.75, 5.22, 7.51], [-3.01, 9.12, 7.52], [-3.01, 6.54, 7.52], [-0.77, 7.83, 7.38], [-3.81, 7.83, 9.59], [-6.02, 3.89, 9.57], [-1.5, 6.55, 9.58], [-3.72, 5.22, 9.54], [-0.73, 5.22, 11.63], [-3.0, 9.14, 11.63], [-3.0, 6.52, 11.63], [-0.78, 7.83, 11.66], [-3.77, 7.84, 13.71], [-6.04, 3.92, 13.71], [-1.52, 6.54, 13.71], [-3.72, 5.22, 13.69], [-0.77, 5.29, 15.76], [-2.95, 9.12, 15.84], [-3.04, 6.52, 15.77], [-0.77, 7.87, 15.78], [-4.01, 7.93, 17.8], [-5.94, 4.25, 17.95], [-1.77, 7.03, 17.87], [-3.46, 4.99, 17.85], [-5.27, 5.22, 7.51], [1.51, 3.9, 7.52], [-7.53, 6.54, 7.52], [-5.29, 7.83, 7.38], [0.71, 2.61, 9.59], [3.02, 3.89, 9.57], [-6.02, 6.55, 9.58], [-8.24, 5.22, 9.54], [-5.25, 5.22, 11.63], [1.52, 3.92, 11.63], [-7.52, 6.52, 11.63], [-5.3, 7.83, 11.66], [0.74, 2.6, 13.69], [3.0, 3.92, 13.7], [-6.02, 6.53, 13.68], [-8.25, 5.2, 13.7], [-5.22, 5.24, 15.75], [1.46, 3.88, 15.76], [-7.5, 6.45, 15.74], [-5.34, 7.86, 15.72], [0.79, 2.4, 17.81], [2.77, 4.17, 17.85], [-6.01, 6.71, 17.78], [-8.26, 5.13, 17.94], [3.77, 5.22, 7.51], [-3.01, 3.9, 7.52], [1.51, 6.54, 7.52], [-0.77, 2.61, 7.38], [-3.81, 2.61, 9.59], [-1.5, 3.89, 9.57], [-1.5, 1.33, 9.58], [0.8, 5.22, 9.54], [3.79, 5.22, 11.63], [-3.0, 3.92, 11.63], [1.52, 6.52, 11.63], [-0.78, 2.61, 11.66], [-3.77, 2.6, 13.71], [-1.51, 3.91, 13.71], [-1.52, 1.3, 13.7], [0.77, 5.22, 13.69], [3.8, 5.21, 15.79], [-2.97, 3.86, 15.77], [1.53, 6.46, 15.79], [-0.75, 2.56, 15.72], [-3.83, 2.5, 17.9], [-1.32, 3.87, 17.76], [-1.56, 1.44, 17.87], [0.58, 5.24, 17.83], [0.51, 7.29, 31.02], [1.42, 5.98, 28.91], [0.51, 7.29, 26.7], [1.42, 5.98, 24.48], [0.49, 7.28, 22.28], [1.48, 5.98, 20.08], [-3.1, 4.68, 31.02], [-2.2, 3.37, 28.91], [-3.11, 4.68, 26.7], [-2.2, 3.38, 24.48], [-3.1, 4.69, 22.26], [-2.24, 3.36, 20.11], [-2.2, 7.29, 31.02], [-1.3, 5.98, 28.91], [-2.2, 7.29, 26.7], [-1.3, 5.98, 24.49], [-2.21, 7.26, 22.25], [-1.25, 5.9, 20.06], [-5.82, 4.68, 31.02], [-4.91, 3.37, 28.91], [-5.82, 4.68, 26.7], [-4.91, 3.37, 24.49], [-5.79, 4.7, 22.26], [-4.91, 3.33, 20.15], [-4.91, 7.29, 31.02], [-4.01, 5.98, 28.91], [-4.92, 7.29, 26.7], [-4.0, 5.98, 24.5], [-4.92, 7.29, 22.28], [-4.04, 6.06, 19.99], [-4.01, 9.9, 31.02], [-3.1, 8.59, 28.91], [-4.01, 9.9, 26.7], [-3.1, 8.59, 24.48], [-4.01, 9.9, 22.28], [-3.04, 8.57, 20.11], [1.41, 2.07, 31.02], [-6.72, 5.98, 28.91], [1.41, 2.07, 26.7], [-6.72, 5.98, 24.49], [1.4, 2.08, 22.28], [-6.74, 5.99, 20.12], [2.32, 4.68, 31.02], [-5.82, 8.59, 28.91], [2.32, 4.68, 26.7], [-5.81, 8.59, 24.49], [2.34, 4.67, 22.28], [-5.76, 8.48, 20.14], [-1.3, 2.07, 31.02], [-0.39, 0.77, 28.91], [-1.3, 2.07, 26.7], [-0.39, 0.76, 24.5], [-1.29, 2.08, 22.27], [-0.39, 0.77, 20.1], [-0.39, 4.68, 31.02], [0.51, 3.37, 28.91], [-0.4, 4.68, 26.7], [0.51, 3.37, 24.49], [-0.38, 4.68, 22.23], [0.5, 3.43, 20.08]], "relaxed_positions_A": [[-0.75, 5.22, 7.51], [-3.01, 9.12, 7.52], [-3.01, 6.54, 7.52], [-0.77, 7.83, 7.38], [-3.81, 7.83, 9.59], [-6.02, 3.89, 9.57], [-1.5, 6.55, 9.58], [-3.72, 5.22, 9.54], [-0.73, 5.22, 11.63], [-3.0, 9.14, 11.63], [-3.0, 6.52, 11.63], [-0.78, 7.83, 11.66], [-3.75, 7.84, 13.74], [-6.04, 3.91, 13.74], [-1.52, 6.54, 13.72], [-3.72, 5.23, 13.71], [-0.76, 5.29, 15.79], [-2.95, 9.13, 15.88], [-3.01, 6.52, 15.83], [-0.77, 7.87, 15.83], [-4.02, 7.94, 17.86], [-5.94, 4.26, 18.01], [-1.77, 7.06, 17.97], [-3.46, 5.01, 17.92], [-5.27, 5.22, 7.51], [1.51, 3.9, 7.52], [-7.53, 6.54, 7.52], [-5.29, 7.83, 7.38], [0.71, 2.61, 9.59], [3.02, 3.89, 9.57], [-6.02, 6.55, 9.58], [-8.24, 5.22, 9.54], [-5.25, 5.22, 11.63], [1.52, 3.92, 11.63], [-7.52, 6.52, 11.63], [-5.3, 7.83, 11.66], [0.75, 2.61, 13.72], [3.0, 3.91, 13.72], [-6.03, 6.53, 13.7], [-8.25, 5.21, 13.7], [-5.22, 5.24, 15.79], [1.48, 3.9, 15.8], [-7.49, 6.46, 15.77], [-5.34, 7.86, 15.77], [0.78, 2.43, 17.85], [2.8, 4.17, 17.91], [-6.01, 6.72, 17.85], [-8.26, 5.15, 17.98], [3.77, 5.22, 7.51], [-3.01, 3.9, 7.52], [1.51, 6.54, 7.52], [-0.77, 2.61, 7.38], [-3.81, 2.61, 9.59], [-1.5, 3.89, 9.57], [-1.5, 1.33, 9.58], [0.8, 5.22, 9.54], [3.79, 5.22, 11.63], [-3.0, 3.92, 11.63], [1.52, 6.52, 11.63], [-0.78, 2.61, 11.66], [-3.76, 2.62, 13.74], [-1.52, 3.91, 13.73], [-1.53, 1.3, 13.71], [0.78, 5.22, 13.69], [3.8, 5.21, 15.82], [-2.96, 3.89, 15.81], [1.53, 6.48, 15.82], [-0.77, 2.56, 15.76], [-3.81, 2.52, 17.95], [-1.32, 3.88, 17.82], [-1.56, 1.45, 17.94], [0.6, 5.25, 17.88], [0.51, 7.26, 31.11], [1.42, 5.95, 28.99], [0.51, 7.26, 26.78], [1.41, 5.95, 24.55], [0.5, 7.25, 22.36], [1.45, 5.96, 20.15], [-3.1, 4.65, 31.11], [-2.2, 3.34, 28.99], [-3.11, 4.65, 26.78], [-2.2, 3.35, 24.55], [-3.1, 4.66, 22.34], [-2.24, 3.33, 20.17], [-2.2, 7.26, 31.11], [-1.29, 5.95, 28.99], [-2.2, 7.26, 26.78], [-1.3, 5.95, 24.56], [-2.21, 7.24, 22.33], [-1.27, 5.86, 20.13], [-5.82, 4.65, 31.11], [-4.91, 3.34, 28.99], [-5.82, 4.65, 26.78], [-4.91, 3.34, 24.55], [-5.81, 4.66, 22.36], [-4.91, 3.31, 20.21], [-4.91, 7.26, 31.11], [-4.01, 5.95, 28.99], [-4.91, 7.26, 26.78], [-4.01, 5.95, 24.56], [-4.92, 7.26, 22.36], [-4.05, 6.03, 20.1], [-4.01, 9.87, 31.11], [-3.1, 8.56, 28.99], [-4.01, 9.87, 26.78], [-3.1, 8.57, 24.55], [-4.01, 9.87, 22.36], [-3.06, 8.57, 20.16], [1.42, 2.04, 31.11], [-6.72, 5.95, 28.99], [1.41, 2.04, 26.78], [-6.72, 5.95, 24.56], [1.4, 2.04, 22.35], [-6.74, 5.94, 20.17], [2.32, 4.65, 31.11], [-5.81, 8.56, 28.99], [2.32, 4.65, 26.78], [-5.82, 8.56, 24.56], [2.33, 4.64, 22.36], [-5.79, 8.47, 20.2], [-1.3, 2.04, 31.11], [-0.39, 0.73, 28.99], [-1.3, 2.04, 26.78], [-0.4, 0.74, 24.56], [-1.3, 2.04, 22.35], [-0.4, 0.73, 20.17], [-0.39, 4.65, 31.11], [0.51, 3.34, 28.99], [-0.39, 4.65, 26.78], [0.51, 3.35, 24.55], [-0.39, 4.65, 22.34], [0.5, 3.39, 20.16]], "largest_force_eV_per_A": 0.052}, "run_times": ["structure search with the learned potential PET-MAD and D3 (132 atoms): 195 s on 16 vCPUs (AMD EPYC).", "r²SCAN+rVV10 relaxation of a slab in our DFT code, 3 runs (60 to 132 atoms): 33 to 1,341 s each on 16 vCPUs (AMD EPYC, Intel Xeon).", "r²SCAN+rVV10 single point of a slab in our DFT code (132 atoms): 259 s on 60 vCPUs (Intel Xeon).", "r²SCAN+rVV10 single point of a slab in our DFT code, 2 runs (60 to 72 atoms): 39 to 103 s each on 16 vCPUs (AMD EPYC)."]}